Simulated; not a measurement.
{"formula": "C30H28N6NiO4S2", "space_group": "P-1", "property": "refractive index and optical absorption", "method": {"name": "r²SCAN+rVV10 by independent particles, moved to HSE06's gap, without excitons, local fields, phonons or spin–orbit coupling", "program": "dft"}, "notes": ["The onsets rest on HSE06's gap, which is too narrow in such crystals, and leave out excitons, which lower a real edge and so take back much of that error, or reverse it. In our two tests, that gap lay 0.3 and 0.4 eV above the measured edge of absorption.", "Coordinates of k are in the reciprocal axes of the conventional cell."], "caution": "Some of these results are doubtful; see the notes after them.", "values": {"refractive_index_at_long_wavelengths": 1.93, "electronic_permittivity": 3.72, "refractive_index_at_589_nm": 2.04, "refractive_index_at_589_nm_by_polarisation": {"at 57° from b": 1.62, "at 42° from c": 2.13, "at 33° from b": 2.3}, "birefringence_at_long_wavelengths": 0.526, "birefringence_at_589_nm": 0.677, "abbe_number": 9.0, "onset_of_direct_absorption_at_1_per_μm_eV": 2.98, "onset_above_band_gap_eV": 0.12, "onset_of_direct_absorption_at_10_per_μm_eV": 3.15, "direct_absorption_at_589_nm_per_μm": 0, "efficiency_of_an_ideal_solar_cell_0.5_μm_thick_by_direct_absorption_percent": 4.8}, "structure": {"cell": {"a": 6.749, "b": 7.454, "c": 14.082, "alpha": 99.85, "beta": 92.76, "gamma": 103.81}, "sites": [["N", "2i", 0.0435, 0.8466, 0.0907], ["N", "2i", 0.0591, 0.155, 0.8264], ["N", "2i", 0.3506, 0.0811, 0.7639], ["H", "2i", 0.0588, 0.4383, 0.7832], ["H", "2i", 0.0321, 0.12, 0.6487], ["H", "2i", 0.0655, 0.2181, 0.49], ["H", "2i", 0.115, 0.5186, 0.6289], ["H", "2i", 0.2008, 0.0812, 0.2656], ["H", "2i", 0.2349, 0.758, 0.6233], ["H", "2i", 0.2515, 0.7449, 0.016], ["H", "2i", 0.2714, 0.6705, 0.7307], ["H", "2i", 0.2842, 0.7084, 0.4723], ["H", "2i", 0.3186, 0.8146, 0.3168], ["H", "2i", 0.4056, 0.3089, 0.4291], ["H", "2i", 0.4711, 0.0292, 0.7803], ["H", "2i", 0.4701, 0.5909, 0.0579], ["H", "2i", 0.454, 0.6769, 0.8757], ["Ni", "1a", 0, 0, 0], ["C", "2i", 0.0717, 0.5088, 0.1965], ["C", "2i", 0.1181, 0.3632, 0.2348], ["C", "2i", 0.1634, 0.7325, 0.0778], ["C", "2i", 0.1627, 0.663, 0.6693], ["C", "2i", 0.181, 0.1566, 0.6219], ["C", "2i", 0.2015, 0.2135, 0.5329], ["C", "2i", 0.1976, 0.5904, 0.1302], ["C", "2i", 0.2182, 0.0846, 0.8332], ["C", "2i", 0.2882, 0.2946, 0.2075], ["C", "2i", 0.3549, 0.1457, 0.6763], ["C", "2i", 0.3705, 0.5242, 0.1067], ["C", "2i", 0.3922, 0.2628, 0.4979], ["C", "2i", 0.4165, 0.3785, 0.145], ["C", "2i", 0.4351, 0.7479, 0.4473], ["C", "2i", 0.4534, 0.8077, 0.3597], ["O", "2i", 0.0103, 0.2733, 0.2994], ["O", "2i", 0.3275, 0.1478, 0.2438], ["S", "2i", 0.2803, 0.9961, 0.9333]], "relaxed_in": "r²SCAN+rVV10", "starting_structure": "a measured one from the Crystallography Open Database"}, "ground_state": {"method": "r²SCAN+rVV10", "program": "dft", "energy_above_hull_meV_per_atom": 245, "magnetic_order": "none"}, "notes_on_the_results": {"notes": ["The shift to HSE06's gap, of 1.23 eV, is probably set by d or f levels. It would then be false for the other transitions, and this spectrum far from the real one.", "Every transition is moved up by 1.23 eV, which makes the least direct gap 2.88 eV, as in HSE06. That is also its band gap, to within 0.02 eV.", "The transition across r²SCAN+rVV10's least direct gap, at the zone-boundary point k = (0.5, 0, −0.5), is forbidden or nearly so: its Kane energy 2|p|²/m is under 0.01 eV. The first transition at that point whose mean Kane energy is 1 eV or more lies 2.65 eV higher.", "Some polarisation reaches 1 per μm at 2.94 eV, and at 3.44 eV all of them do, a spread of 0.50 eV. The first polarisation lies at 35° from b and the last at 54° from a, 73° apart.", "Up to 10 eV, the mean ε₂, smoothed by 0.1 eV, has peaks of 3.5 at 3.6 eV, 2.7 at 4.2 eV, 3.9 at 5.4 eV and 3.7 at 6.6 eV.", "Sunlight (AM1.5G) offers 2.7 mA/cm² above the band gap of 2.86 eV, of which a film 500 nm thick on a mirror, with no reflection at its front, absorbs 2.1. With only the radiative loss of a perfect absorber with that gap, a film's efficiency would be 4.8%.", "If this gap lies between the filled and the empty d levels of Ni, HSE06 may overstate it, since in pyrite it sets such levels over 1 eV farther apart than GW does (Zhang and Jiang, 2021, Front. Chem. 9, 747972). The onsets would then be too high, and the index too low.", "The remaining notes are on the crystal's structure and ground state.", "Its volume ends 5% smaller than in the measured structure from which it began. The calculation leaves out thermal and zero-point expansion.", "In our tests on crystals of molecules, so narrow a gap in r²SCAN+rVV10 was typically 40 to 50% narrower than HSE06's."], "on_the_method": {"known_error": "In our test on pyrite, in which so large a shift was set by d levels, this method put the edge of absorption over 1 eV too high."}}, "run_times": {"this_property": ["HSE06 single point with band energies (71 atoms, 18 k-points, bands at 6 k-points): 1.7 min on 32 vCPUs (Intel Xeon).", "r²SCAN+rVV10 single point with independent-particle optics (71 atoms, 30 k-points, 288 bands, k·p interpolation between the k-points): 53 s on 16 vCPUs (AMD EPYC).", "r²SCAN+rVV10 single point with independent-particle optics (71 atoms, 30 k-points, 1 k-point for the optics, 96 empty bands): 51 s on 16 vCPUs (Intel Xeon).", "Together these used 81 vCPU-minutes."]}}